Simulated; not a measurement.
{"formula": "MnPdPtO6", "space_group": "P-31c", "property": "orbital make-up of the electronic states", "method": {"name": "r²SCAN, with Löwdin's projections of the states", "program": "our DFT code", "known_error": "In our tests on 61 crystals, our DFT code and VASP agreed within 0.05 eV on a centre and 1 point on a share nine times in ten, but another choice of orbitals often changes a share by 10 to 60% of itself, and typically moves a centre by 0.1 eV, or by 0.3 for an early metal's d and 0.7 for a metal's p."}, "notes": ["Our DFT code projects the states on free atoms' orbitals, made orthogonal by Löwdin's method, and our own script averages over energy, so counts and shares are approximate.", "A shell's centre is the mean energy of the middle 80% of its filled states, over all its element's atoms, and its marks are the means around their 10% and 90% points. Its count includes its share of the bonds, so a formally empty shell has one too.", "What a shell has below the lowest energy that is counted, as in the 2s bands of N, O and F, is left out, so its count can be short.", "Energies are from the valence-band top, and states are counted down to −12 eV. A shell may have gaps between its marks, so its centre is a mean and needn't be a level. Weight in a distant band can pull a mark far out, and the centre too.", "The shares of the highest filled and the lowest empty state are means over any states that are degenerate with them. Those within 0.3 eV can differ, since a flatter band nearby can outweigh that state.", "The rest of the states lies in shells that aren't named, such as most elements' outer s, or in no orbital, as between the atoms. Most metals' empty p shells aren't projected on, so their neighbours' counts and shares take in part of that weight.", "These states are calculated without spin–orbit coupling, which would split Pt 5d.", "The remaining notes are on the crystal's structure and ground state.", "r²SCAN can choose the wrong magnetic order, or give one to a crystal that really has none."], "caution": "The crystal's structure or ground state is in some doubt; see the notes after the results.", "values": {"filled_shells": {"Mn 3d": {"electrons_per_atom": 4.9, "centre_eV": -3.72, "lower_mark_eV": -6.8, "upper_mark_eV": -1.2}, "Pd 4d": {"electrons_per_atom": 7.9, "centre_eV": -4.35, "lower_mark_eV": -7.2, "upper_mark_eV": -1.2}, "Pt 5d": {"electrons_per_atom": 7.5, "centre_eV": -4.25, "lower_mark_eV": -7.3, "upper_mark_eV": -0.6}, "O 2p": {"electrons_per_atom": 4.8, "centre_eV": -3.97, "lower_mark_eV": -7.2, "upper_mark_eV": -0.7}}, "shares_within_0.3_eV_of_the_valence_band_top_percent": {"O 2p": 62, "Pt 5d": 22, "Pd 4d": 8, "Mn 3d": 5, "the rest": 2}, "shares_within_0.3_eV_of_the_conduction_band_bottom_percent": {"Mn 3d": 36, "O 2p": 30, "Pd 4d": 15, "Pt 5d": 9, "the rest": 10}, "shares_of_the_highest_filled_state_percent": {"O 2p": 66, "Pt 5d": 25, "Pd 4d": 4, "Mn 3d": 3, "the rest": 1}, "shares_of_the_lowest_empty_state_percent": {"Mn 3d": 40, "O 2p": 23, "Pd 4d": 16, "Pt 5d": 10, "the rest": 11}}, "structure": {"cell": {"a": 5.022, "c": 8.227}, "sites": [["Mn", "2b", 0, 0, 0], ["Pd", "2c", "1/3", "2/3", 0.25], ["Pt", "2d", "2/3", "1/3", 0.25], ["O", "12i", -0.0001, 0.3311, 0.6198]], "relaxed_in": "r²SCAN", "starting_structure": "a calculated one from the Alexandria database"}, "ground_state": {"method": "r²SCAN", "program": "our DFT code", "energy_above_hull_meV_per_atom": 139, "magnetic_order": "antiferromagnetic"}, "notes_on_the_results": {"notes": ["The remaining notes are on the crystal's structure and ground state.", "A non-collinear magnetic order, of which none was calculated, is likely to be lower.", "The ground state's band edges weren't searched for again with spin–orbit coupling, so its gap with that may be too wide.", "Without a U, the gap in r²SCAN of a compound with moments on an open d shell can be several times too narrow."]}, "run_times": {"this_property": ["Our DFT code, r²SCAN single point with density of states (36 atoms, 96 k-points, 539-point k-mesh for the density of states, spin-polarised): 2.3 min on 16 vCPUs (Intel Xeon)."]}}